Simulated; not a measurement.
{"formula": "Ba2MgRh4Sn3", "space_group": "P-4m2", "property": "Mössbauer parameters", "of": {"nucleus": "119Sn"}, "method": {"name": "r²SCAN", "program": "dft", "known_error": "In our tests its isomer shifts missed 27 measured ones by 0.12 mm/s on average, and its splittings were typically a quarter off, and too large for tin(II)."}, "notes": ["The parameters are for atoms at rest. Velocities are for the γ ray of 23.87 keV. The splitting has the sign of eQVzz, for the excited level's tabulated quadrupole moment Q of −132 mb (Stone, IAEA, INDC(NDS)-0833, 2021). A site's number counts its element's sites in the structure's order.", "The isomer shift is against CaSnO₃ or SnO₂, from the density at the nucleus by a straight line that is fitted to the measured shifts of 27 sites. How well it ranks similar crystals hasn't been tested.", "Spin–orbit coupling is left out, which can move the gradients at and beside Sn. In our tests it moved some heavy elements' by next to nothing, and Bi's in Bi₂Se₃ by over half."], "structure": {"cell": {"a": 4.524, "c": 11.216}, "sites": [["Ba", "2g", 0, 0.5, 0.2515], ["Mg", "1a", 0, 0, 0], ["Rh", "1c", 0.5, 0.5, 0.5], ["Rh", "1d", 0, 0, 0.5], ["Rh", "2g", 0, 0.5, 0.8685], ["Sn", "1b", 0.5, 0.5, 0], ["Sn", "2g", 0, 0.5, 0.6212]], "relaxed_in": "r²SCAN", "starting_structure": "a calculated one from the Alexandria database"}, "values": {"sites": {"Sn1": {"isomer_shift_mm_per_s": 1.77, "quadrupole_splitting_mm_per_s": 0.34, "Vzz_1e21_V_per_m2": -4.05, "asymmetry": 0, "Vzz_axis": "along c"}, "Sn2": {"isomer_shift_mm_per_s": 1.81, "quadrupole_splitting_mm_per_s": 0.49, "Vzz_1e21_V_per_m2": -5.93, "asymmetry": 0.01, "Vzz_axis": "along c (towards a neighbouring Rh)"}}, "mean_isomer_shift_mm_per_s": 1.79}, "ground_state": {"method": "r²SCAN", "program": "dft", "energy_above_hull_meV_per_atom": 61, "magnetic_order": "none"}, "notes_on_the_results": {"notes": ["By Löwdin's projections, Sn1's valence shell holds 1.41 s and 2.87 p electrons, of which the p orbital along the axis of Vzz holds 0.93 electrons, and the two across it 0.97 each on average; Sn2's valence shell holds 1.34 s and 2.69 p electrons, of which the p orbital along the axis of Vzz holds 0.96 electrons, and the two across it 0.87 each on average. These counts move charge from anions to cations, so they compare only between sites with like neighbours, and to about 0.03 electron. In our tests an imbalance of under 0.2 electron followed the gradient poorly. In a few test crystals an s electron was worth about +3.6 mm/s of shift, and a p electron −0.4."]}, "run_times": {"this_property": ["r²SCAN single point with electric field gradients (10 atoms, 1,620 k-points): 30 s on 16 vCPUs (AMD EPYC).", "r²SCAN single point with electric field gradients (10 atoms, 784 k-points): 56 s on 4 vCPUs (AMD EPYC).", "r²SCAN single point (10 atoms, 384 k-points): 51 s on 4 vCPUs (Intel Xeon).", "Together these used 15 vCPU-minutes."]}}